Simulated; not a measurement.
{"formula": "PdPt2B", "space_group": "Pnma", "property": "optical response and colour of a metal", "method": {"name": "r²SCAN", "program": "dft", "known_error": "In our tests on 21 metals, its reflectance near 633 nm missed the measured one by 4 percentage points in the median, but by 19 to 28 in copper, TiN and AuAl₂, and in an earlier test by 38 in VN."}, "notes": ["The spectrum is that of independent particles, without local fields or spin–orbit coupling. The free electrons' damping isn't calculated, but taken as 0.1 eV. The transitions between bands are smeared by 0.1 eV, and their lifetimes, which would smooth peaks and dips, are left out.", "A reflectance is a flat surface's at normal incidence, and the colour is that of its mirror reflection in daylight. They and ε are means over polarisations. The film is free-standing and has that mean ε, and the sunlight is AM1.5G. The sphere is far smaller than the wavelength, and a value for a range is a mean over photon energy.", "The lowest plasmon is taken as the first energy at which ε₁ rises through zero with an ε₂ under 2, or under 5 if that zero is sharp. The strongest peak of energy loss can lie far higher. Over 8 eV ε₁ often grazes zero, so the plasmon can be many eV wide, and another zero could have counted. Its energy hasn't been tested against measurement."], "structure": {"cell": {"a": 5.565, "b": 7.898, "c": 4.802}, "sites": [["Pd", "4c", 0.0329, 0.25, 0.1826], ["Pt", "8d", 0.1812, 0.0715, 0.6929], ["B", "4c", 0.4001, 0.25, 0.9048]], "relaxed_in": "r²SCAN", "starting_structure": "a calculated one from the Open Quantum Materials Database"}, "values": {"unscreened_plasma_energy_of_free_electrons_eV": 4.49, "least_unscreened_plasma_energy_over_polarisations_eV": 3.44, "polarisation_of_plasmon_and_onset": "along b", "lowest_plasmon_eV": 22.94, "interband_onset_eV": null, "reflectance_percent": {"450 nm": 51, "550 nm": 55, "633 nm": 59, "650 nm": 60}, "permittivity_at_633_nm": {"ε1": -5.5, "ε2": 20}, "interband_ε2": {"0.5 eV": 88, "0.75 eV": 61, "1 eV": 45, "1.25 eV": 34, "1.5 eV": 24, "2 eV": 19, "3 eV": 13, "5 eV": 6.9}, "plasmonic_quality_−ε1/ε2_at_633_nm": 0.28, "colour_CIELAB": {"L*": 79, "a*": 1, "b*": 4, "C*": 4}, "sunlight_absorbed_by_an_opaque_piece_percent": 37, "daylight_through_a_10_nm_film_percent": 25, "width_of_hyperbolic_range_eV": 0.0, "absorption_of_a_small_sphere_in_water_um2_per_um3": {"400 to 700 nm": 17, "700 to 1350 nm": 4.7}, "mean_interband_ε2_from_800_to_2500_nm": 47}, "ground_state": {"method": "r²SCAN", "program": "dft", "energy_above_hull_meV_per_atom": 5, "magnetic_order": "none"}, "notes_on_the_results": {"notes": ["The free electrons' plasma energy is 4.49 eV (3.4 along a, 5.2 along b and 4.6 along c). The plasmon is given for light polarised along b, where the crystal conducts best. That polarisation's ε₁ first rises through zero at 3.78 eV, but with an ε₂ of 7.2 that is too damped to count as a plasmon. The lowest zero that is sharp, or has little loss, is the plasmon at 22.94 eV.", "For light polarised along b, the ε₂ of the transitions between bands is already over 1 at 0.3 eV, the lowest energy that is looked at, so no onset is given. A clear window, in which it stays under 1 just above the plasmon, is looked for only where the plasmon lies under 5 eV.", "At 633 nm, depending on the polarisation, it reflects 60% along a, 56% along b and 61% along c, a contrast of 5 points.", "The absorption of a small sphere of it in water has no strong, clear peak between 0.5 and 5 eV, but rises to 55 μm² per μm³ by 5 eV. The sphere's plasmon needs ε₁ near −3.5 and a small ε₂.", "From 3.73 eV to 5.72 eV, ε₁ is negative for one polarisation and positive for another, and that is the widest of several such stretches. But to count as hyperbolic it has to be larger in size than ε₂ in both, and no such range is 0.05 eV wide. Within that stretch it comes nearest at 4.21 eV, where ε is −1.2 + 7.9i along a, 1.0 + 6.9i along b and −0.59 + 8.5i along c."]}, "run_times": {"this_property": ["r²SCAN single point with independent-particle optics (16 atoms, 280 k-points, 140-point k-mesh for the optics, 243 bands, k·p interpolation between the k-points): 8.0 min on 4 vCPUs (Intel Xeon)."]}}